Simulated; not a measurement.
{"formula": "AgIn5S8", "space_group": "F-43m", "property": "infrared spectrum", "method": {"name": "r²SCAN, from the harmonic vibrations at Γ and the Born charges", "program": "dft", "known_error": "In our tests of r²SCAN on 200 measured infrared and Raman lines of 41 crystals, half of the frequencies were within 1.6% and nine in ten within 7%, soft ones worst, but no intensity was compared with a measurement."}, "notes": ["By symmetry, the optical modes are 3A1 + 3E, seen in Raman spectra alone; 7T2, seen in both Raman and infrared spectra; and 3T1, seen in neither.", "Only a few kinds of bond are examined in naming a mode's motion, so it may also stretch others.", "The lines are at their harmonic, transverse frequencies. Stability away from Γ wasn't calculated. Intensities are areas, averaged over directions and for a mole of the formula as it's written. A relative one has the largest as 100, and is null where symmetry forbids the line. Only the main shares of the kinetic energy are given.", "The remaining notes are on the crystal's structure and ground state.", "r²SCAN puts Cu's and Ag's filled d levels too high, so such a compound's gap is typically 0.6 to 1.1 eV too narrow, and can close."], "caution": "The crystal's structure or ground state is in some doubt; see the notes after the results.", "structure": {"cell": {"a": 10.882}, "sites": [["Ag", "4a", 0, 0, 0], ["In", "4c", 0.25, 0.25, 0.25], ["In", "16e", 0.6309, 0.6309, 0.6309], ["S", "16e", 0.3839, 0.3839, 0.3839], ["S", "16e", 0.8676, 0.8676, 0.8676]], "relaxed_in": "r²SCAN", "starting_structure": "a calculated one from the Materials Project"}, "values": {"infrared_active_lines": 7, "strongest_line_cm-1": 206, "its_intensity_km_per_mol": 4152, "total_intensity_km_per_mol": 5491, "highest_polar_longitudinal_frequency_cm-1": 330, "lines": [{"frequency_cm-1": 47, "symmetry": "T1", "relative_intensity": null, "raman_active": false, "kinetic_energy": "In 85%, S 15%"}, {"frequency_cm-1": 68, "symmetry": "T2", "relative_intensity": 0, "raman_active": true, "kinetic_energy": "Ag 57%, In 32%"}, {"frequency_cm-1": 81, "symmetry": "E", "relative_intensity": null, "raman_active": true, "kinetic_energy": "In 92%"}, {"frequency_cm-1": 90, "symmetry": "T2", "relative_intensity": 0, "raman_active": true, "kinetic_energy": "In 70%, Ag 19%"}, {"frequency_cm-1": 161, "symmetry": "T2", "relative_intensity": 0, "raman_active": true, "kinetic_energy": "In 78%"}, {"frequency_cm-1": 173, "symmetry": "T1", "relative_intensity": null, "raman_active": false, "kinetic_energy": "S 99%"}, {"frequency_cm-1": 185, "symmetry": "E", "relative_intensity": null, "raman_active": true, "kinetic_energy": "S 99%"}, {"frequency_cm-1": 186, "symmetry": "A1", "relative_intensity": null, "raman_active": true, "kinetic_energy": "In 97%"}, {"frequency_cm-1": 206, "symmetry": "T2", "relative_intensity": 100, "raman_active": true, "kinetic_energy": "S 70%, In 30%", "motion": "stretches In–S"}, {"frequency_cm-1": 229, "symmetry": "T1", "relative_intensity": null, "raman_active": false, "kinetic_energy": "S 85%", "motion": "stretches In–S"}, {"frequency_cm-1": 248, "symmetry": "T2", "relative_intensity": 0, "raman_active": true, "kinetic_energy": "S 86%", "motion": "stretches In–S"}, {"frequency_cm-1": 278, "symmetry": "E", "relative_intensity": null, "raman_active": true, "kinetic_energy": "S 93%", "motion": "stretches In–S"}, {"frequency_cm-1": 283, "symmetry": "T2", "relative_intensity": 26, "raman_active": true, "kinetic_energy": "S 93%", "motion": "stretches In–S"}, {"frequency_cm-1": 320, "symmetry": "T2", "relative_intensity": 6, "raman_active": true, "kinetic_energy": "S 90%", "motion": "stretches In–S and Ag–S"}, {"frequency_cm-1": 338, "symmetry": "A1", "relative_intensity": null, "raman_active": true, "kinetic_energy": "S 99%", "motion": "stretches In–S"}, {"frequency_cm-1": 366, "symmetry": "A1", "relative_intensity": null, "raman_active": true, "kinetic_energy": "S 98%", "motion": "stretches In–S and Ag–S"}]}, "ground_state": {"method": "r²SCAN", "program": "dft", "energy_above_hull_meV_per_atom": 0, "magnetic_order": "none"}, "notes_on_the_results": {"notes": ["The Born charges, as means over directions and each element's atoms, are 0.93 for Ag, 3.44 for In and −2.27 for S. A line's dipole needn't follow from the mean Born charges, since their principal values run from −3.38 to −1.96 for S. A flat surface's strongest phonon polariton, at which the permittivity is −1, lies at 303 cm⁻¹, and most of its motion is that of lines of higher frequency than the one at 206 cm⁻¹.", "The remaining notes are on the crystal's structure and ground state.", "Learned potentials relaxed some other structures of this formula and put them higher, and DFT didn't calculate them, so one may still be lower."]}, "run_times": {"this_property": ["r²SCAN DFPT Γ-point phonons, permittivity and Born charges with their ground state (14 atoms, 5×5×5 k-mesh, further k-points of its own for the field's response): 62 s on 16 vCPUs (AMD EPYC)."]}}